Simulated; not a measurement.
{"formula": "Li2Tl3NpSe6", "space_group": "C2/m", "property": "relaxed structure and formation energy", "method": {"name": "r²SCAN+rVV10", "program": "dft", "known_error": "On compounds of Pa to Cm in our tests, with or without rVV10, it missed over 50 measured formation enthalpies by 0.07 to 0.08 eV per atom and 147 volumes by 2.2% on average."}, "notes": ["A learned potential took the relaxation's first steps, and DFT finished it. No distortion of lower symmetry was looked for, except any that an order of spins or orbitals brings, so the crystal may be unstable against one.", "The values with spin–orbit coupling rest on a further run, with no atom moved and the spins started along c. All the others leave it out. With Pa to Cm we haven't tested the coupling's effect on the formation energy against measurement, and it can differ much between functionals and between programs.", "The hull is built from a list of measured and predicted phases of these elements, in the same method. Most of those were relaxed by a learned potential and then loosely by DFT, which in a few left the potential's cell as it was.", "In our tests the cohesive energies of Th to Cm missed by up to 1 eV per atom.", "Without spin–orbit coupling, which lowers free atoms of Tl, Pb, Bi and Po, the cohesive energy is too high.", "The states at the Fermi level are averaged over about 0.1 eV.", "A label such as Tl1 counts that element's sites, in the structure's order.", "The formation energy is relative to bcc Li, hcp Tl, α-Np and trigonal Se.", "Our list of phases has no other structure of this formula, so none was compared.", "A partly filled 5f shell has several states in r²SCAN, and a calculation can end in one that is up to 0.1 eV per atom above the lowest, with another gap and another ranking of the magnetic orders.", "The moments on neptunium are the spins alone, without the orbital moment, which opposes the spin and is usually as large or larger. The real moments on neptunium, and their order, may be quite different, or they may vanish.", "Neptunium has no stable isotope, so this crystal is radioactive.", "r²SCAN puts the filled 5f levels of neptunium too high and the empty ones too low, which can close a gap.", "r²SCAN+rVV10 can give a metal moments that are too large, or that the real one lacks, and can choose the wrong order."], "values": {"formation_energy_eV_per_atom": -0.849, "energy_above_hull_meV_per_atom": 108, "cohesive_energy_eV_per_atom": 3.47, "band_gap_eV": 0.0, "states_at_fermi_level_per_eV_per_atom": 0.33, "unenhanced_sommerfeld_coefficient_mJ_per_K2_per_mol_of_atoms": 0.77, "density_g_per_cm3": 7.34, "volume_Å3_per_atom": 25.22, "magnetic_order": "antiferromagnetic", "kind_of_order_is_decided_in_this_method": true, "net_moment_μB_per_formula_unit": 0.0, "formation_energy_with_spin_orbit_eV_per_atom": -0.831, "band_gap_with_spin_orbit_eV": 0.0, "states_at_fermi_level_with_spin_orbit_per_eV_per_atom": 0.35, "dimensions_of_bonding": 3, "is_polar": false, "nearest_neighbours_Å": {"Np–Se": 2.72, "Li–Se": 2.79, "Tl–Se": 3.05}, "neighbours": {"Li": "6 Se (2 at 2.79, 2 at 2.84 and 2 at 2.85 Å) [LiSe₆ octahedron, angles 84 to 94°]", "Tl1": "6 Se (4 at 3.07 and 2 at 3.10 Å) [TlSe₆ octahedron, angles 79 to 101°]", "Tl2": "6 Se (2 at 3.05, 2 at 3.08 and 2 at 3.16 Å) [TlSe₆ octahedron, angles 80 to 100°]", "Np": "6 Se (4 at 2.72 and 2 at 2.75 Å) [NpSe₆ octahedron]", "Se1": "1 Np at 2.75 Å, 2 Li at 2.84 Å and 3 Tl (2 at 3.05 and 1 at 3.10 Å)", "Se2": "1 Np at 2.72 Å, 2 Li at 2.79 and 2.85 Å and 3 Tl (1 at 3.07, 1 at 3.08 and 1 at 3.16 Å)"}, "lowest_mixture_of_other_formulas": [{"formula": "TlSe", "space_group": "I4/mcm", "share_of_atoms": 0.367, "formation_energy_eV_per_atom": -0.371, "structure_is_from": "the Materials Project"}, {"formula": "Li2Se", "space_group": "Fm-3m", "share_of_atoms": 0.25, "formation_energy_eV_per_atom": -1.42, "structure_is_from": "the Materials Project"}, {"formula": "Np2Se5", "space_group": "P4_2/nmc", "share_of_atoms": 0.233, "formation_energy_eV_per_atom": -1.431, "structure_is_from": "the Materials Project"}, {"formula": "Tl4NpSe4", "space_group": "C2/m", "share_of_atoms": 0.15, "formation_energy_eV_per_atom": -0.881, "structure_is_from": "Alexandria"}], "energy_above_that_mixture_meV_per_atom": 108}, "structure": {"cell": {"a": 6.995, "b": 12.148, "c": 7.483, "beta": 107.85}, "sites": [["Li", "4g", 0, 0.1649, 0], ["Tl", "2c", 0, 0, 0.5], ["Tl", "4h", 0, 0.3318, 0.5], ["Np", "2b", 0, 0.5, 0], ["Se", "4i", 0.2505, 0, 0.2218], ["Se", "8j", 0.2343, 0.3395, 0.2121]], "relaxed_in": "r²SCAN+rVV10", "before_relaxation": {"source": "a calculated one from the Alexandria database", "space_group": "C2/m", "cell": {"a": 7.017, "b": 12.162, "c": 7.843, "beta": 106.77}, "sites": [["Li", "4g", 0, 0.166, 0], ["Tl", "2c", 0, 0, 0.5], ["Tl", "4h", 0, 0.3319, 0.5], ["Np", "2b", 0, 0.5, 0], ["Se", "4i", 0.2584, 0, 0.2089], ["Se", "8j", 0.2232, 0.3445, 0.1977]]}}, "notes_on_the_results": {"notes": ["Through its 6 Se, Li shares edges with 3 Li, 6 Tl and 3 Np, and corners with 6 Tl. Through its 6 Se, each Tl shares edges with 4 Li, 6 Tl and 2 Np, and corners with 4 Li and 2 Np. Through its 6 Se, Np shares edges with 6 Li and 6 Tl, and corners with 6 Tl.", "In its magnetic order, a distortion shifts atoms by up to 0.08 Å, which is averaged out in the structure that is given. Before that averaging, Np has 6 Se at 2.70 to 2.76 Å."]}, "run_times": {"relaxation_and_ground_state": ["The learned potential PET-OMat, first guess at the structure, which DFT may not use (12 atoms): 11 s on 4 vCPUs (AMD EPYC).", "r²SCAN+rVV10 single point (12 atoms, 30 k-points, spin-polarised): 16 min on 4 vCPUs (Intel Xeon).", "r²SCAN+rVV10 single point, 18 runs: from 22 s (12 atoms, 5×5×5 k-mesh, light settings) to 11 min (24 atoms, 192 k-points, spin-polarised) on 16 vCPUs (Intel Xeon), summing to 57 min.", "r²SCAN+rVV10 relaxation, 4 runs (spin-polarised): from 5.5 min (12 atoms, 135 k-points, 9 steps) to 38 min (48 atoms, 36 k-points, 7 steps) on 16 vCPUs, summing to 89 min.", "r²SCAN+rVV10 relaxation, 2 runs (spin-polarised, 2 steps): 19 min (48 atoms, 96 k-points) and 35 min (24 atoms, 80 k-points) on 32 vCPUs (Intel Xeon).", "r²SCAN+rVV10 relaxation, with its SCF unconverged (24 atoms, 80 k-points, spin-polarised): 12 min on 16 vCPUs (Intel Xeon).", "r²SCAN+rVV10 single point with band energies (48 atoms, 96 k-points, bands at 129 k-points, spin-polarised): 20 min on 32 vCPUs (Intel Xeon).", "r²SCAN+rVV10 single point with density of states (48 atoms, 16 k-points, 128-point k-mesh for the density of states, spin-polarised): 9.7 min on 16 vCPUs (Intel Xeon).", "r²SCAN+rVV10+SOC single point with density of states, with its SCF unconverged (48 atoms, 16 k-points, 128-point k-mesh for the density of states): 7.8 h on 16 vCPUs (Intel Xeon).", "r²SCAN+rVV10+SOC single point with density of states (48 atoms, 16 k-points, 128-point k-mesh for the density of states): 3.1 h on 32 vCPUs (Intel Xeon).", "Together these used 308 vCPU-hours."]}}